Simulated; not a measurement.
{"formula": "Zr3Ni6Si5", "space_group": "Pmmn", "property": "relaxed structure and formation energy", "method": {"name": "r²SCAN", "program": "dft", "known_error": "On alloys and other crystals with few anions or none in our tests, it missed measured formation enthalpies by 0.05 eV per atom and volumes by 1.5% on average. Its competing phases and elements may have used any of our builds. Put on one zero, their energies agreed within 0.13 meV per atom in nine of ten, but about one magnetic run in fifty ended in another state."}, "notes": ["A learned potential took the relaxation's first steps, and DFT finished it. No distortion of lower symmetry was looked for, except any that an order of spins or orbitals brings, so the crystal may be unstable against one.", "The hull is built from a list of measured and predicted phases of these elements, in the same method. Most of those were relaxed by a learned potential and then loosely by DFT, which in a few left the potential's cell as it was.", "In our tests the cohesive energies of 22 transition metals missed by 0.4 eV per atom on average, and a compound carries its elements' errors in proportion.", "The states at the Fermi level are averaged over about 0.1 eV.", "A label such as Zr1 counts that element's sites, in the structure's order.", "The formation energy is relative to ω-Zr (lower in r²SCAN than its usual form), ferromagnetic fcc Ni and diamond Si.", "Our list of phases has no other structure of this formula, so none was compared."], "values": {"formation_energy_eV_per_atom": -0.818, "energy_above_hull_meV_per_atom": 25, "cohesive_energy_eV_per_atom": 5.7, "band_gap_eV": 0.0, "states_at_fermi_level_per_eV_per_atom": 0.47, "unenhanced_sommerfeld_coefficient_mJ_per_K2_per_mol_of_atoms": 1.1, "density_g_per_cm3": 6.76, "volume_Å3_per_atom": 13.45, "magnetic_order": "none", "dimensions_of_bonding": 3, "is_polar": false, "nearest_neighbours_Å": {"Ni–Si": 2.29, "Zr–Si": 2.76}, "neighbours": {"Zr1": "6 Si (2 at 2.78 and 4 at 2.83 Å), 10 Ni at 2.86 to 3.22 Å and 4 Zr (2 at 3.72 and 2 at 3.80 Å) [1 more Si at 3.68 Å]", "Zr2": "6 Si (2 at 2.76, 2 at 2.80 and 2 at 2.85 Å), 8 Ni at 2.78 to 2.96 Å and 3 Zr (1 at 3.72 and 2 at 3.80 Å) [2 more Si at 3.30 to 3.47 Å]", "Ni1": "4 Si at 2.33 Å, 2 Ni at 2.42 Å and 4 Zr (2 at 2.82 and 2 at 3.10 Å)", "Ni2 and Ni3": "4 Si at 2.29 to 2.38 Å, 4 Ni at 2.65 to 2.83 Å and 4 Zr at 2.78 to 2.95 Å [distorted cuboctahedron]", "Ni4": "4 Si (1 at 2.29, 2 at 2.32 and 1 at 2.34 Å), 3 Ni (1 at 2.42 and 2 at 2.78 Å) and 5 Zr (2 at 2.86, 1 at 2.96 and 2 at 3.22 Å)", "Si1": "4 Ni (2 at 2.37 and 2 at 2.38 Å), 2 Si at 2.80 Å and 4 Zr at 2.85 Å", "Si2": "5 Ni (1 at 2.29, 2 at 2.32 and 2 at 2.33 Å), 2 Si at 2.68 and 2.80 Å and 3 Zr (1 at 2.78 and 2 at 2.80 Å)", "Si3": "5 Ni at 2.29 to 2.38 Å and 4 Zr (2 at 2.76 and 2 at 2.83 Å)"}, "lowest_mixture_of_other_formulas": [{"formula": "ZrNi2Si2", "space_group": "I4/mmm", "share_of_atoms": 0.595, "formation_energy_eV_per_atom": -0.844, "structure_is_from": "the Materials Project"}, {"formula": "Zr6Ni16Si7", "space_group": "Fm-3m", "share_of_atoms": 0.23, "formation_energy_eV_per_atom": -0.787, "structure_is_from": "the Materials Project"}, {"formula": "Zr3Ni4Si4", "space_group": "Immm", "share_of_atoms": 0.175, "formation_energy_eV_per_atom": -0.913, "structure_is_from": "Alexandria"}], "energy_above_that_mixture_meV_per_atom": 25}, "structure": {"origin_choice": 2, "cell": {"a": 3.8, "b": 11.561, "c": 8.574}, "sites": [["Zr", "2a", 0.25, 0.25, 0.2492], ["Zr", "4e", 0.25, 0.5715, 0.2594], ["Ni", "2b", 0.25, 0.75, 0.0358], ["Ni", "2b", 0.25, 0.75, 0.4878], ["Ni", "4e", 0.25, 0.0908, 0.5048], ["Ni", "4e", 0.25, 0.5605, 0.9144], ["Si", "2a", 0.25, 0.25, 0.6789], ["Si", "4e", 0.25, 0.1339, 0.965], ["Si", "4e", 0.25, 0.5867, 0.6443]], "relaxed_in": "r²SCAN", "before_relaxation": {"source": "a calculated one from the Alexandria database", "space_group": "Pmmn", "origin_choice": 2, "cell": {"a": 3.823, "b": 11.656, "c": 8.652}, "sites": [["Zr", "2a", 0.25, 0.25, 0.2483], ["Zr", "4e", 0.25, 0.572, 0.2594], ["Ni", "2b", 0.25, 0.75, 0.0358], ["Ni", "2b", 0.25, 0.75, 0.4889], ["Ni", "4e", 0.25, 0.091, 0.5047], ["Ni", "4e", 0.25, 0.5608, 0.9141], ["Si", "2a", 0.25, 0.25, 0.6798], ["Si", "4e", 0.25, 0.1336, 0.9643], ["Si", "4e", 0.25, 0.5866, 0.6453]]}}, "notes_on_the_results": {"notes": ["No lower state came from starting with parallel or opposed spins."]}, "run_times": {"relaxation_and_ground_state": ["The learned potential PET-OMat, first guess at the structure, which DFT may not use (28 atoms): 11 s on 4 vCPUs (Intel Xeon).", "r²SCAN single point, 3 runs (28 atoms): from 28 s (84 k-points, light settings) to 1.7 min (24 k-points, spin-polarised) on 4 vCPUs (Intel Xeon), summing to 2.8 min.", "r²SCAN single point, 12 runs: from 7 s (28 atoms, 96 k-points, light settings) to 60 s (56 atoms, 40 k-points, spin-polarised, light settings) on 16 vCPUs, summing to 4.2 min.", "r²SCAN relaxation (28 atoms, 120 k-points, 7 steps): 36 s on 16 vCPUs (AMD EPYC).", "r²SCAN single point with band energies (28 atoms, 120 k-points, bands at 140 k-points): 25 s on 16 vCPUs (AMD EPYC).", "Together these used 96 vCPU-minutes."]}}